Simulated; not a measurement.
{"film": "Mo", "face": "Mo(111)", "precursor": "MoCl5", "co_reactants": ["O2", "H2"], "about": "A calculated cycle of thermal atomic layer deposition (ALD), in growth on one face of the film itself, so it says nothing of nucleation on another material. Its values are calculated, and use a measurement only where they say so. The precursor and the process may never have been tried, and volatility wasn't calculated. * marks an adsorbed species, (g) a gas and (s) a solid. Formulas show which atoms are joined, and no multiple bonds.", "caveat": "In rev-vdW-DF2's tests of this slab with Cl, CO and an adatom, a finer k-mesh than the energies' moved an energy of adsorption by up to 0.03 eV (1.5%), a wider cell (where the site was the same) by 0.010 eV (0.6%), and more held layers by 0.06 eV (3.7%), where the percentages are of those energies' mean size.", "series": ["Thermal ALD on Mo(111) with O2 and then H2, in which the metal's precursor changes", "Thermal ALD on Mo(111) from MoCl5, in which the co-reactant changes", "Thermal ALD from MoCl5 and O2 and then H2, in which the film or its face changes"], "conditions": "MoCl5 at 10 Pa for 2 s, then O2 at 100 Pa for 10 s, then H2 at 100 Pa for 10 s, each followed by 5 s in vacuum.", "method": {"slab": "The slab was cut from the crystal at rev-vdW-DF2's lattice (a = 3.149 Å), and is 9.7 Å thick, with its lowest 50% of atoms held. In rev-vdW-DF2 its surface energy is 8% above that of the lowest face that was tried, (110).", "dft": "Plane-wave PAW DFT in our DFT code. Each adsorbed fragment and each step was calculated alone on a slab about 11 to 14 Å wide. Learned potentials proposed poses and paths, and rev-vdW-DF2 gave the structures and the adsorbates' harmonic vibrations. r²SCAN+rVV10, optB88-vdW and RPBE are single points on those. optB88-vdW is close kin to rev-vdW-DF2, so their agreement shows little. RPBE has no dispersion, and can leave a molecule unbound on those structures, which acts as a false barrier to its landing, so its kinetics means little for bulky precursors.", "network": "The steps were listed by rule: the loss of each ligand, the scissions of small fragments, chosen transfers of H and of ligands, and the ways to volatile products. A step outside that list may be faster. A metal complex or silane that any of our cycles doses is taken only in the pose in which it lands, even where a step makes it on the face. Some have a form that is lower by 0.2 to about 2 eV, so such a step can be far too slow.", "rates": "Harmonic transition-state theory, on the adsorbates' own modes less a saddle's lowest, with those under 50 cm⁻¹ raised to that, and ideal gases with their full entropy. There's no tunnelling, and equivalent paths count once. Diffusion and a molecule's landing in its adsorbed state are assumed to have no barrier. An atom joins or leaves a solid, with no barrier, as a bare adatom. On a flat face a lone one usually lies well above the solid, so the last ligand may leave more easily at a real step or island. A metal atom can also do so with one of the face's O, as at a kink, and in a further run with one halogen. Either can give etching, which may or may not be real. Where DFT's layers of a compound film's own elements, or of Al or Zn, gather into islands, atoms also pass straight between those and the solids, which can speed etching as well as growth, though a step's values are a lone adatom's. Other atoms first have to leave theirs.", "simulation": "Our own mean-field rate equations, with 15 sites a nm² and nothing fitted to measurements, ran from the clean face for up to 100 cycles. Residues can go on building up for thousands, so even a growth that isn't marked as still changing may later fall, or stop. By-products never return, one with a metal, Si or B but no C or H leaves no faster than its vapour pressure in that functional allows (where it isn't also a reactant, and the calculated solids and 100 Pa of O2 can make it up; RPBE's is often many powers of ten above the others', and can give false etching), and the face keeps its structure. In a cycle, residues stay on top and block the face, and a solid that their chemical potentials favour is only noted. The precursor was also run by itself, on the steps that all its cycles on this face share, and once more with its metal's carbides, nitrides, oxides and phosphides free to grow and one atomic layer of the film within reach. Any carbon of its own can also become graphite, with no barrier, in a third such run, and in no other. In those three its own O, and its N except on a nitride, are crowded as its other fragments are. No other solid has a surface of its own, so the model can miss the growth of an oxide that ends a real window. The cycles ended sooner only where they repeated exactly, or were very slow to integrate. Any others are marked as still changing if their deposit varied by over 5% plus 0.005 atoms a nm² in the last 30, unless they swing. A swing's mean can depend on the time steps. Bare foreign adatoms that are under 1e-20 a site name no solid, unless the face also holds islands of them, or bare carbon chains.", "crowding": "A fragment's binding weakens as in DFT's layers of it, or of one with the same two or more atoms other than H, and steeply beyond the densest, which a small cell can make too sharp for a large ligand. Any other, and NH3, is raised by the layer's spreading pressure times its van der Waals footprint, and if it's volatile by at most its binding. Any attraction in DFT's layers is left out, unless single atoms gather into islands. A gas with a calculated vapour pressure counts as volatile above 1e-4 Pa, a sharp switch that can itself start or stop the growth. Only this cycle's own layers lend their curves, so another cycle on this face may crowd the same fragment differently. A molecule that may lie on top of the layer takes almost no room, so one that evaporates slowly can pile up past a layer. A metal complex's saddle is raised as its reactants are, and any other by the mean of its two sides. There are no hydrogen bonds between unlike species, so NH3 and H2O are hindered too much. In 5678 of our rev-vdW-DF2 calculations of a fragment or a saddle in a layer of another, made after this rule was chosen, the mean rise was 0.52 eV, and 0.80 eV by this rule, whose mean error was 0.50 eV (77% of the rises' mean size). 40% of those layers were of O, CO, Cl or F, and 75% on pure metals. A full layer can jam, since a step's products need their whole size in it, which can give a false lack of growth. Growth can be very sensitive to those sizes: making one residue 7% smaller cut one cycle's a hundredfold, and giving fragments that differ only in H their own sizes, in place of one, moved some onsets by over 200 K, in several functionals alike. The model also assumes that H crowds only H, that bare metal atoms crowd only each other, that a co-reactant's own O, N, halogen, Si, B, Al or Zn species crowd only each other (but for O beside a halide or oxide precursor), and that all the rest crowd each other. In DFT's layers those groups do crowd each other. The assumption stands in for a real layer's defects and for reactions on top of it, so the groups' amounts can add up to more than a real face holds. One further run has a single group. Here an adsorbed metal atom with two or more O and nothing else is crowded as those O are, since by its footprint it would take the place of a layer of O. DFT's few cells of such oxides among O crowd them less than that, so their escape may be underestimated."}, "checks_against_measurements": ["This model missed our pass mark against published processes (70% of each outcome right, and temperatures within 50 K, better than guessing their median and 75% in order). So did an earlier version, whose cases guided its changes. It ran at its own doses, on flat faces, and is fitted to no case, but wasn't built blind to any. Growth counted, self-limited or not, at any temperature that the paper tried, unless one foreign solid stayed favoured. The figures are rev-vdW-DF2's. Its new cases are too few for a pass. Of 6 processes that grew the metal, it grew it in 3, but all of those are just old cases with one more dose. In 6 that grew an oxide or a nitride, it grew no metal, but nothing else either. For 7 precursors, its temperatures of decomposition were a mean 219 K from the published ones (42% of the absolute temperature; +162 K with its sign), or 120 K (23%; +40 K) if their carbon can become graphite, against 85 K for guessing their median. Many of the published ones are only upper bounds, and one is disputed. On the old cases, which are no test of the changes, it grew the metal in 19 of the 24 that did (RPBE in 4, and rev-vdW-DF2 in 2 if every adsorbate crowds every other), and wrongly in 3 of the 11 that didn't. It was off by 78 K (16%; +58 K) in 18 lowest reported temperatures of growth, against 47 K for guessing, and by 267 K (50%; +255 K) in 8 of decomposition, or 126 K (24%; +37 K) with graphite, against 86 K. Temperatures outside 50 to 650 °C count as those ends, and without graphite 9 of the 15 precursors didn't decompose below 650 °C. Most of the processes that grew the metal burn the ligands of Ru, Rh or Ir, and none confirms the model's growth from a chloride, or of a silicide or an aluminide.", "The model also missed our pass mark on published processes for Co, Cu, Ni, Pt, W and four nitrides, with no silicide or aluminide among them. They were listed beforehand, but the model was then changed after runs on closely related cycles, and a few weren't calculated. In rev-vdW-DF2 it grew the metal in 13 of 15 that did (7 if every adsorbate crowds every other, and 4 in RPBE), though two of those were only a Cu precursor's own decomposition. The count stayed at 13 until more of nitrogen's steps were added, which made it 14, but that came after these results had been seen, so the gain is no test. It grew the metal in just 2 of 12 more that had been set aside as poorer tests. It grew a conducting nitride in 2 of 10 that did, and only from 450 °C. Of 28 that gave an oxide, another nitride or nothing, it wrongly grew the conductor in 11 (4 with that crowding), and nothing in 14. With O₂ or O₃ as the only co-reactant, all 12 processes of Co, Cu, Ni and W really gave oxides, but it gave the metal in 7. It was off by a mean 122 K (23% of the absolute temperature; +89 K with its sign) in 11 lowest reported temperatures of growth, most of all on the nitrides, against 79 K for guessing their median. In 11 temperatures of decomposition, many only bounds and none on Cu or Ni, it was off by 264 K (51%; +264 K), or 135 K (26%; +84 K) with graphite, against 66 K. Those figures count as 650 °C the 2 that didn't grow below that, and the 7 that didn't decompose (1 with graphite).", "Against the tabulated enthalpies of 26 whole reactions of 12 precursors (halides, carbonyls and RuO₄), for each molecule of precursor, the mean absolute error was 1.57 eV (47% of the mean size) in rev-vdW-DF2, 1.59 (47%) in r²SCAN+rVV10, 1.94 (57%) in optB88-vdW and 1.76 (52%) in RPBE. Every one was too far uphill in every method, so the methods' spread doesn't show this error. VASP repeated three of them in all but RPBE, and was a further 0.05 to 0.36 eV uphill (2% to 13% of the error). In rev-vdW-DF2, 93 differences between them of over 0.3 eV (5.1 on average) were 15% off, and 95% had the right sign. So rev-vdW-DF2 missed our pass mark (0.5 eV and 15%). For 3 that burn two precursors' ligands, the mean absolute error was 5.53 eV (8.9% of the mean size) in rev-vdW-DF2, 4.46 (7.1%) in r²SCAN+rVV10, 5.67 (9.1%) in optB88-vdW and 4.88 (7.8%) in RPBE. So rev-vdW-DF2 missed our pass mark (the same).", "Against 15 barriers of small molecules on Ru, Rh, Ir and NiAl, derived from measurements (three are those of functionals that match molecular beams, one of them RPBE), the mean absolute error was 0.41 eV (46% of the mean size) in rev-vdW-DF2, 0.50 (55%) in r²SCAN+rVV10, 0.35 (39%) in optB88-vdW and 0.16 (18%) in RPBE. On average rev-vdW-DF2 put the 7 from the gas 0.56 eV (77%) too low, the 5 splittings on the surface 0.29 eV (31%) too low and the 3 recombinations 0.28 eV (22%) too high. In rev-vdW-DF2, 29 differences between them of over 0.2 eV (0.87 on average) were 58% off, and 86% had the right sign. So rev-vdW-DF2 missed our pass mark (0.2 eV and 25%, with differences under 50% off and 85% right in sign). RPBE met it. Trends between faces are barely tested. No measured case had a halogen, a precursor or a large ligand, or was on Mo or a silicide.", "Against 9 binding energies of H, O and small molecules on Ru, Rh and Ir, derived from measurements, the mean absolute error was 0.33 eV (29% of the mean size) in rev-vdW-DF2, 0.49 (43%) in r²SCAN+rVV10, 0.33 (29%) in optB88-vdW and 0.29 (25%) in RPBE. In rev-vdW-DF2, all of them were too strong. RPBE's error is mostly that of NH₃ and two alkanes, which it binds too weakly or not at all. In rev-vdW-DF2, 7 differences between them of over 0.2 eV (0.61 on average) were 25% off, and 100% had the right sign. So rev-vdW-DF2 missed our pass mark (0.2 eV and 25%, with differences under 50% off and 85% right in sign). Trends between faces are barely tested. No measured case had a halogen, a precursor or a large ligand, or was on Mo or a compound."], "this_network": {"fragments": 24, "steps": {"with a saddle": 20, "with no saddle on their lowest proposed path": 3, "with an estimated top": 3, "dropped, since a fragment of theirs falls apart by itself": 6, "left out for want of a value": 1}, "layers": 4, "left_out": ["H2* + Cl* → HCl* + H*"]}, "how_steps_are_given": "Each functional's list is the reaction energy and the barrier (electronic, in eV), and log10 of the rate constant per second at 200, 300 and 400 °C. All are for the bare face, and count from reactants that lie apart, so crowding changes them. A rate is the constant times each reactant's coverage, and a landing's is for one site at its dose's pressure. The bonds and the prefactor are rev-vdW-DF2's, and the prefactor goes with the electronic barrier at 300 °C. The lists of fastest steps rank only scissions, chosen transfers and desorption, and not additions or most other reverse steps, which may be faster.", "cycle": {"simulation": "rev-vdW-DF2's at 400 °C", "outcome": "etching", "route": "A closed route for one unit of film, which doesn't run at any useful rate. It's pieced together from the commonest steps in any of that simulation's cycles, with a preference for taking up a co-reactant and for ordinary by-products. On balance this route takes up no O2.", "net": {"reaction": "MoCl5(g) + 5/2 H2(g) → Mo(s) + 5 HCl(g)", "electronic energy, and free energy at 200, 300 and 400 °C with each gas at 1 bar, in eV": {"rev-vdW-DF2": [0.67, -0.34, -0.55, -0.76], "r²SCAN+rVV10": [0.77, -0.23, -0.45, -0.65], "optB88-vdW": [1.02, 0.02, -0.2, -0.4], "RPBE": [0.49, -0.52, -0.73, -0.94]}, "agreement": "The functionals agree on the sign at 300 °C, where they differ by up to 0.53 eV, or 110% of its mean size.", "by_other_methods": {"about": "Enthalpy at 298 K, partly from measurement. The gases and the solid's free atoms are in each method, in Gaussians, with rev-vdW-DF2's vibrations. The atoms condense by their elements' measured enthalpies of sublimation (CRC Handbook, 2000), and a compound forms from its elements in rev-vdW-DF2. It has no spin–orbit coupling, whose lowering of a heavy atom would put deposition further downhill. No rate or simulation uses it. Against the tabulated enthalpies of 12 reductions of gaseous halides and oxides by H₂, the mean absolute error was 0.46 eV (20% of the mean size) in ωB97M-V, 0.55 (23%) in ωB97M(2) and 0.35 (15%) in CCSD(T). So ωB97M-V missed our pass mark (0.5 eV and 15%). On the 26 reactions by which the slabs' methods were checked, the mean absolute error was 0.72 eV (21% of the mean size) in ωB97M-V, 0.85 (25%) in ωB97M(2) and 0.32 (9.4%) in CCSD(T). On the 3 that burn ligands, the mean absolute error was 1.68 eV (2.7% of the mean size) in ωB97M-V, 1.68 (2.7%) in ωB97M(2) and 0.32 (2.1%) in CCSD(T) (on the 1 that gave a value). No scored case had Rh or Ir.", "enthalpy_at_25_°C_eV": {"CCSD(T)": -1.01, "ωB97M-V": -1.13, "ωB97M(2)": -0.66}}}, "doses": [{"dose": "MoCl5", "sum": "MoCl5(g) + 5 H* → Mo(s) + 5 HCl(g)", "steps": [{"step": "MoCl5(g) → MoCl5*", "rev-vdW-DF2": [-6.95, 0.0, 3.7, 3.6, 3.6], "r²SCAN+rVV10": [-7.53, 0.0, 3.7, 3.6, 3.6], "optB88-vdW": [-6.86, 0.0, 3.7, 3.6, 3.6], "RPBE": [-4.98, 0.0, 3.7, 3.6, 3.6]}, {"step": "MoCl5* → MoCl2* + 3 Cl*, with no saddle by assumption", "note": "Many starts of MoCl5* fell apart as they relaxed on the learned potential PET-MAD, so the simulation lets it split and rejoin with no saddle, beside any path that has one. DFT didn't test that.", "reaction_energy_eV": {"rev-vdW-DF2": -2.93, "r²SCAN+rVV10": -3.2, "optB88-vdW": -2.94, "RPBE": -3.15}}, {"step": "MoCl2* → MoCl* + Cl*", "rev-vdW-DF2": [-0.03, 0.23, 10.2, 10.7, 11.0], "r²SCAN+rVV10": [-0.07, 0.24, 10.1, 10.6, 10.9], "optB88-vdW": [-0.03, 0.24, 10.2, 10.6, 10.9], "RPBE": [0.03, 0.34, 9.1, 9.7, 10.2], "bonds_at_the_saddle": "Mo–Cl 3.09 Å", "log10_prefactor": 12.7}, {"step": "MoCl* → Mo* + Cl*", "rev-vdW-DF2": [0.15, 0.39, 8.5, 9.2, 9.7], "r²SCAN+rVV10": [0.15, 0.41, 8.2, 9.0, 9.5], "optB88-vdW": [0.14, 0.39, 8.5, 9.2, 9.7], "RPBE": [0.24, 0.52, 7.1, 8.1, 8.7], "bonds_at_the_saddle": "Mo–Cl 3.20 Å", "log10_prefactor": 12.6}, {"step": "Cl* + H* → HCl(g)", "times": "5", "note": "No minimum was found for HCl*, whose pieces stand for it.", "rev-vdW-DF2": [2.69, 2.69, -13.6, -8.6, -5.2], "r²SCAN+rVV10": [3.01, 3.01, -17.0, -11.4, -7.6], "optB88-vdW": [2.73, 2.73, -14.0, -9.0, -5.5], "RPBE": [2.17, 2.17, -8.0, -4.0, -1.3], "log10_prefactor": 15.0}, {"step": "Mo* → Mo(s)", "reaction_energy_eV": {"rev-vdW-DF2": -0.21, "r²SCAN+rVV10": -0.24, "optB88-vdW": -0.19, "RPBE": -0.17}}]}, {"dose": "H2", "sum": "5/2 H2(g) → 5 H*", "steps": [{"step": "H2(g) → H2*", "times": "5/2", "rev-vdW-DF2": [-0.22, 0.0, 5.8, 5.7, 5.7], "r²SCAN+rVV10": [-0.3, 0.0, 5.8, 5.7, 5.7], "optB88-vdW": [-0.19, 0.0, 5.8, 5.7, 5.6], "RPBE": [-0.03, 0.0, 4.2, 4.3, 4.4]}, {"step": "H2* → 2 H*", "times": "5/2", "rev-vdW-DF2": [-0.9, 0.1, 12.6, 12.6, 12.7], "r²SCAN+rVV10": [-1.05, 0.07, 12.9, 12.9, 12.9], "optB88-vdW": [-0.91, 0.12, 12.4, 12.5, 12.5], "RPBE": [-0.9, 0.1, 12.6, 12.6, 12.7], "bonds_at_the_saddle": "H–H 1.21 Å", "log10_prefactor": 13.5}]}]}, "competing_reactions": {"fastest_steps_of_each_reactant_and_ligand": {"MoCl5*": [{"step": "MoCl5* → MoCl4* + Cl*", "note": "Its lowest proposed path had no saddle. Any further barrier is the height of a pose on that path over the lowest one. In DFT further bonds parted beyond its top.", "rev-vdW-DF2": [-0.64, 0.0, 13.0, 13.1, 13.0], "r²SCAN+rVV10": [-0.69, 0.0, 13.0, 13.1, 13.1], "optB88-vdW": [-0.76, 0.0, 13.0, 13.0, 12.9], "RPBE": [-0.72, 0.0, 12.7, 12.6, 12.5], "log10_prefactor": 13.1}, {"step": "MoCl5* → MoCl2* + 3 Cl*, with no saddle by assumption", "values": "as above"}, {"step": "MoCl5* → MoCl5(g)", "rev-vdW-DF2": [6.95, 6.95, -54.8, -42.1, -33.2], "r²SCAN+rVV10": [7.53, 7.53, -61.0, -47.2, -37.5], "optB88-vdW": [6.86, 6.86, -53.8, -41.3, -32.5], "RPBE": [4.98, 4.98, -33.8, -24.8, -18.4], "log10_prefactor": 19.0}], "H2*": [{"step": "H2* → H2(g)", "rev-vdW-DF2": [0.22, 0.22, 12.4, 12.7, 12.9], "r²SCAN+rVV10": [0.3, 0.3, 11.6, 12.0, 12.3], "optB88-vdW": [0.19, 0.19, 12.8, 13.0, 13.1], "RPBE": [0.03, 0.03, 13.0, 13.1, 13.1], "log10_prefactor": 14.7}, {"step": "H2* → 2 H*", "values": "as above"}]}, "the_precursor_alone": {"about": "One dose and purge of the precursor on the clean face at 400 °C, in rev-vdW-DF2's simulation.", "gases_given_off_less_taken_up_per_nm2": {"MoCl5(g)": -240, "MoCl4(g)": 240, "Cl2(g)": 120, "Cl(g)": 0.0062}, "left_on_each_nm2": {"Cl*": 2.2, "MoCl3*": 2.2, "Mo*": 0.97}, "doubt": "For its gases to leave at 400 °C, the model's crowding has to weaken their binding: MoCl4's by at least 3.0 eV and Cl2's by at least 3.8 eV. On a real face they may stay, or react in another way.", "one_of_its_routes": "MoCl5(g) → MoCl4(g) + 1/2 Cl2(g)", "steps": [{"step": "MoCl5(g) → MoCl5*", "values": "as above"}, {"step": "MoCl5* → MoCl4* + Cl*", "values": "as above"}, {"step": "MoCl4* → MoCl4(g)", "rev-vdW-DF2": [5.66, 5.66, -41.3, -31.0, -23.8], "r²SCAN+rVV10": [5.83, 5.83, -43.1, -32.5, -25.1], "optB88-vdW": [5.66, 5.66, -41.3, -31.0, -23.8], "RPBE": [3.8, 3.8, -21.5, -14.7, -9.9], "log10_prefactor": 18.7}, {"step": "2 Cl* → Cl2(g)", "times": "1/2", "note": "No minimum was found for Cl2*, whose pieces stand for it.", "rev-vdW-DF2": [5.98, 5.98, -48.2, -37.3, -29.6], "r²SCAN+rVV10": [6.59, 6.59, -54.7, -42.6, -34.2], "optB88-vdW": [6.04, 6.04, -48.9, -37.8, -30.1], "RPBE": [5.21, 5.21, -40.1, -30.6, -23.9], "log10_prefactor": 15.3}]}, "by_thermodynamics": {"about": "Each reactant's most favourable overall reaction by itself or with the film, whatever its rate, among the calculated solids and this network's gases, by rev-vdW-DF2's free energy at 300 °C.", "MoCl5": {"reaction": "3/2 Mo(s) + MoCl5(g) → 5/2 MoCl2(s)", "electronic energy, and free energy at 200, 300 and 400 °C with each gas at 1 bar, in eV": {"rev-vdW-DF2": [-3.11, -1.89, -1.65, -1.41], "r²SCAN+rVV10": [-3.41, -2.19, -1.95, -1.71], "optB88-vdW": [-3.35, -2.12, -1.88, -1.64], "RPBE": [-1.74, -0.52, -0.28, -0.04]}, "agreement": "The functionals agree on the sign at 300 °C, where they differ by up to 1.67 eV, or 116% of its mean size."}, "O2": {"reaction": "Mo(s) + O2(g) → MoO2(s)", "electronic energy, and free energy at 200, 300 and 400 °C with each gas at 1 bar, in eV": {"rev-vdW-DF2": [-6.27, -5.32, -5.13, -4.94], "r²SCAN+rVV10": [-6.48, -5.53, -5.34, -5.15], "optB88-vdW": [-6.56, -5.61, -5.42, -5.23], "RPBE": [-5.19, -4.23, -4.04, -3.86]}, "agreement": "The functionals agree on the sign at 300 °C, where they differ by up to 1.38 eV, or 28% of its mean size."}, "H2": "none"}, "decomposition_in_the_gas": {"method": "Single points in Gaussian bases in our DFT code, on PBE0-D3(BJ) structures, for the single steps that a search with the learned potential OrbMol-v2 found likeliest. Saddles have transition-state theory's rates, and bonds that break without one a ceiling, from rejoining at every collision. The rates are for 10 Pa of the vapour in 100 Pa of N2, and are forward ones alone, so less is lost where the products rejoin. Surfaces, chains and routes of several steps aren't counted, and can be far faster. Against 5 measured rates of silanes' and aluminium alkyls' eliminations at high pressure, the rates were off by a mean factor of 18.1 in ωB97M-V, 19.8 in PBE0-D3(BJ) and 86.0 in r²SCAN-D4. As free-energy barriers, in ωB97M-V, 8 differences between them of over 0.2 eV (0.68 on average) were 29% off, and 100% had the right sign. So ωB97M-V missed our pass mark (tenfold, with differences under 50% off and 85% right in sign). No transition metal's rate was checked, nor the slowing at low pressure. These rates aren't in the simulation.", "MoCl5": {"fastest_at_400_°C": "MoCl5 → MoCl4 + Cl", "log10 of a ceiling on the calculated channels' forward rate per second at 200, 300 and 400 °C": {"ωB97M-V": [-2.2, 0.4, 2.0], "PBE0-D3(BJ)": [-3.7, -0.8, 1.1], "r²SCAN-D4": [-5.9, -2.4, -0.1], "ωB97M(2)": [-4.0, -1.0, 0.9], "CCSD(T)": [-3.0, -0.3, 1.5]}}, "O2": {"fastest_at_400_°C": "O2 → 2 O", "log10 of a ceiling on the calculated channels' forward rate per second at 200, 300 and 400 °C": {"ωB97M-V": [-48.3, -38.7, -32.0], "PBE0-D3(BJ)": [-49.1, -39.4, -32.5], "r²SCAN-D4": [-51.4, -41.2, -34.1], "ωB97M(2)": [-47.9, -38.4, -31.7], "CCSD(T)": [-45.8, -36.6, -30.2]}}, "H2": {"fastest_at_400_°C": "H2 → 2 H", "log10 of a ceiling on the calculated channels' forward rate per second at 200, 300 and 400 °C": {"ωB97M-V": [-39.8, -31.6, -25.8], "PBE0-D3(BJ)": [-38.0, -30.1, -24.5], "r²SCAN-D4": [-39.4, -31.3, -25.6], "ωB97M(2)": [-39.8, -31.6, -25.8], "CCSD(T)": [-40.2, -31.9, -26.1]}}}}, "simulated_growth": {"about": "Simulated every 25 °C. Growth is the metal's atoms a nm² in the last cycle, and counts from 0.15. It's unlimited, as in chemical vapour deposition, if it's over 30 or if a dose of the precursor by itself still deposits over a quarter as much after 200 to 1,900 s of it, on the shared steps, which lack any traps or routes that this cycle's add. That deposit may then still be changing, by tenfold or more. What one reactant deposits otherwise is named at about that share, and etching is a net loss of the metal. Such rates assume an endless supply of gas. Self-limited growth needn't be saturated, since the cycle may clear the residues that stop a reactant by itself. A window is where growth is self-limited, the metal's share of the deposit is within 9 at.% of the film's, the precursor doesn't go on depositing with its residues, and no foreign solid is named. One is named only if it's favoured at the end of every dose (in unlimited growth, of the precursor's), among the elements and the incomplete set of compounds, nearly all binary, that were calculated. The face also has to hold over one atom a nm² of each of its foreign elements, even if only in whole ligands, so a solid may be favoured within a window too. Of several, the one that gains most for each of its atoms is named, though another may be more stable. All four functionals put every checked deposition from a halide, a carbonyl or RuO4 too far uphill, by about half of its enthalpy's mean size, so a lack of growth, or etching, may be false even where they agree.", "doubt": "MoO3 leaves as fast as its vapour pressure in the model allows at 650 °C in rev-vdW-DF2; 300 to 350 °C in RPBE. That rate is an upper bound, and the pressure can be several powers of ten off, so any etching, onset or end of growth there is unsure. Near or below the simulated amounts of O*, DFT's layers rebuild the face or react, so their saturation is unsure, and a real face may go on reacting.", "rev-vdW-DF2": {"outcomes": {"50 to 300 °C": "no growth of Mo, with solid MoO2 favoured", "325 to 650 °C": "etching"}, "°C": [100, 150, 200, 250, 300, 350, 400], "Mo in a cycle": [0, 0, 0, 0, 0, -4.5, -7.0], "Mo from the precursor alone": [0, 0, 0, 0, 0, -0.038, -2.7], "at_300_°C_where_the_cycles_give_no_growth": {"left_on_each_nm2": {"O*": 23, "Mo*": 0.52}}}, "r²SCAN+rVV10": {"outcomes": {"50 to 325 °C": "no growth of Mo, with solid MoO2 favoured", "350 to 650 °C": "etching"}, "°C": [100, 150, 200, 250, 300, 350, 400], "Mo in a cycle": [0, 0, 0, 0, 0, -4.9, -4.7], "Mo from the precursor alone": [0, 0, 0, 0, 0, 0, -0.015], "at_325_°C_where_the_cycles_give_no_growth": {"left_on_each_nm2": {"O*": 24, "Mo*": 0.33}}}, "optB88-vdW": {"outcomes": {"50 to 325 °C": "no growth of Mo, with solid MoO2 favoured", "350 to 650 °C": "etching"}, "°C": [100, 150, 200, 250, 300, 350, 400], "Mo in a cycle": [0, 0, 0, 0, 0, -5.7, -7.7], "Mo from the precursor alone": [0, 0, 0, 0, 0, -0.031, -2.1], "at_325_°C_where_the_cycles_give_no_growth": {"left_on_each_nm2": {"O*": 24, "Mo*": 0.81}}}, "RPBE": {"outcomes": {"50 to 275 °C": "no growth of Mo, with solid Mo4O11 favoured", "300 °C": "etching, with solid Mo4O11 favoured", "325 to 650 °C": "etching"}, "°C": [100, 150, 200, 250, 300, 350, 400], "Mo in a cycle": [0, 0, 0, 0, -0.16, -22, -150], "Mo from the precursor alone": [0, 0, -0.4, -2.0, -2.5, -12, -140], "at_275_°C_where_the_cycles_give_no_growth": {"left_on_each_nm2": {"O*": 24, "Mo*": 0.95}}}, "rev-vdW-DF2, if every adsorbate crowds every other": {"50 to 625 °C": "no growth of Mo, with solid MoO2 favoured", "650 °C": "etching"}, "rev-vdW-DF2, if a metal atom can join or leave the film with one halogen, as at a kink": {"50 to 275 °C": "no growth of Mo, with solid MoO2 favoured", "300 to 650 °C": "etching"}}, "one_simulated_cycle": {"about": "Cycle 3 of rev-vdW-DF2's simulation at 400 °C, on each nm². Only the largest amounts are given.", "doses": [{"dose": "MoCl5", "gases_given_off_less_taken_up": {"MoCl5(g)": -250, "MoCl4(g)": 250, "Cl2(g)": 120, "MoO2Cl2(g)": 5.7, "Cl(g)": 0.0062}, "left_after_its_purge": {"Cl*": 2.2, "MoCl3*": 2.2, "Mo*": 0.97}}, {"dose": "O2", "gases_given_off_less_taken_up": {"O2(g)": -13, "MoCl4(g)": 1.4, "Cl2(g)": 0.8, "MoO2Cl2(g)": 0.78, "MoCl5(g)": 0.012}, "left_after_its_purge": {"O*": 24, "Mo*": 0.97}}, {"dose": "H2", "gases_given_off_less_taken_up": {"H2(g)": -12, "H2O(g)": 12}, "left_after_its_purge": {"MoO2*": 3.2, "O*": 1.6, "MoO3*": 1.2, "Mo*": 0.97}}]}, "simulated_window_up_to_400_°C": {"rev-vdW-DF2": "none", "r²SCAN+rVV10": "none", "optB88-vdW": "none", "RPBE": "none", "agreement": "No functional has one.", "rev-vdW-DF2, if every adsorbate crowds every other": "none", "rev-vdW-DF2, if the steps whose tops weren't found have no barrier": "none", "rev-vdW-DF2, if a metal atom can join or leave the film with one halogen, as at a kink": "none"}}